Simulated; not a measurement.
{"formula": "Ca2Mg(BO3)2", "space_group": "R-3m", "property": "effective masses", "method": {"name": "r²SCAN without spin–orbit coupling or phonons, as the bare bands' conductivity masses, averaged over each edge's carriers at 300 K", "program": "The DFT code and BoltzTraP2 26.3.1", "known_error": "In our tests against HSE06 with spin–orbit coupling, r²SCAN's mean masses were 8% off for the electrons of 12 semiconductors and 13% off for the holes of nine, which were mostly too light."}, "notes": ["A carrier's mass is the harmonic mean over directions.", "The distance to the next band is the least at one k-point, among the states within 0.1 eV of the edge.", "The remaining notes are on the crystal's structure and ground state.", "The gap in r²SCAN is typically 20 to 30% too narrow, by our tests."], "caution": "The crystal's structure or ground state is in some doubt; see the notes after the results.", "values": {"electron_mass_mₑ": 0.63, "electron_masses_by_direction_mₑ": {"in the ab plane": 0.79, "along c": 0.44}, "electron_density_of_states_mass_mₑ": 0.63, "effective_density_of_conduction_states_at_300_K_per_cm3": 1.3e+19, "conduction_bottom_at": "Γ", "distance_to_the_next_conduction_band_eV": 0.57, "hole_mass_mₑ": 1.2, "hole_masses_by_direction_mₑ": {"in the ab plane": 0.88, "along c": 5.7}, "hole_density_of_states_mass_mₑ": 1.6, "effective_density_of_valence_states_at_300_K_per_cm3": 4.9e+19, "valence_top_at": "Γ", "distance_to_the_next_valence_band_eV": 0.24}, "structure": {"cell": {"a": 5.052, "c": 15.736}, "sites": [["Ca", "6c", 0, 0, 0.2125], ["Mg", "3a", 0, 0, 0], ["B", "6c", 0, 0, 0.4172], ["O", "18h", 0.1567, 0.8433, 0.5819]], "relaxed_in": "r²SCAN", "starting_structure": "a calculated one from the Open Quantum Materials Database"}, "ground_state": {"method": "r²SCAN", "program": "dft", "energy_above_hull_meV_per_atom": 55, "magnetic_order": "none"}, "notes_on_the_results": {"notes": ["The remaining notes are on the crystal's structure and ground state.", "Another structure of this formula, one from OQMD in space group C2/m, lies 48 meV per atom below the crystal."]}, "run_times": {"this_property": ["r²SCAN single point with band energies, 3 runs (11 atoms, 108 k-points): from 8 s (bands at 55 k-points) to 10 s (bands at 97 k-points) on 4 vCPUs (AMD EPYC), summing to 26 s.", "r²SCAN single point with band energies, 2 runs (11 atoms, 108 k-points, bands at 320 k-points): 6 to 7 s each on 16 vCPUs (AMD EPYC).", "BoltzTraP2, band interpolation and Boltzmann transport (11 atoms, 3 bands, 236 irreducible k-points): 4 s on 4 vCPUs (AMD EPYC).", "Together these used 5.5 vCPU-minutes."]}}